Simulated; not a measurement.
{"title": "On chlorinated monoclinic HfO₂(-111), with 9.2 Cl per nm², one Hf atom takes 4 OCH₃ in exchange for the surface's halide", "sort": "ligand exchange", "process": "A model of a step in thermal atomic layer etching. Materials and reagents are varied systematically, so this pair needn't be a known or workable etch.", "surface": "chlorinated monoclinic HfO₂(-111), with 9.2 Cl per nm². The reacting atom is one of the top Hf atoms, chosen for its bonds to Cl. As prepared it has 4 O and 3 Cl as neighbours, of which no Cl is terminal. But the starting surface here is a rebuilt form that a search found, 0.76 eV below the prepared one in r²SCAN+rVV10, in which the Hf atom has already come out onto the surface, 3.2 Å from its site, and has 5 Cl and 1 O as neighbours. Some O and Cl have also changed sites.", "notation": "Each energy is that of its equation's right side less the left, so it's negative where energy is released. What isn't in square brackets is a gas.", "series": [{"series": "On surfaces of HfO₂ that end in a halide, a metal atom takes 4 OCH₃ in exchange for the surface's halide", "what_changes": "the face or the site", "here": "chlorinated monoclinic HfO₂(-111), with 9.2 Cl per nm²"}, {"series": "On chlorinated monoclinic HfO₂(-111), with 9.2 Cl per nm², one Hf atom takes 4 of an anionic ligand in exchange for the surface's halide", "what_changes": "the ligand", "here": "OCH₃"}, {"series": "On chlorinated monoclinic HfO₂(-111), with 9.2 Cl per nm², one Hf atom takes one OCH₃ after another", "what_changes": "their number", "here": 4}, {"series": "On chlorides, heavier halides and chlorinated surfaces, a metal atom takes as many OCH₃ as its valence", "what_changes": "the surface", "here": "chlorinated monoclinic HfO₂(-111), with 9.2 Cl per nm²"}], "method": {"slab": "The slab was cut from the bulk crystal, with 3 trilayers, of which the lowest is held. Some of the top layer's O were each exchanged for two Cl, at places that were sought with the learned potential PET-MAD and ranked in r²SCAN+rVV10. Its back has the same ending, which is held too. For this record DFT relaxed all but the 42 held atoms of the slab's 120 (Hf₃₆O₆₀Cl₂₄), in a periodic cell of 11.87 by 12.09 Å at 114° (1.31 nm²) that is 30 Å high.", "dft": "Plane-wave PAW DFT in our DFT code, with a cutoff of 570 eV (around which the plane waves fade out), the Γ point alone, Gaussian smearing of 0.02 eV and a dipole correction. Each gas is one molecule in a box, at the same cutoff. Structures were converged on r²SCAN+rVV10's own forces, to 0.03 eV/Å unless a doubt says otherwise, by our optimiser, in which a learned potential only chooses the next point. Each energy is then a single point with a search for lower electronic states, magnetic ones included. The values in HSE06-D3(BJ), rev-vdW-DF2, RPBE and ωB97M-V are such single points on r²SCAN+rVV10's structures, and not those methods' own minima or saddles. RPBE has no dispersion term, so can put a state that dispersion binds, as it does a large adsorbed molecule, far too high.", "search": "Each changed surface was searched with the potential PET-MAD-S 1.6, learned from r²SCAN without spin, with D3(BJ) added, in 288 to 528 relaxations from random starts, short hot dynamics, ligands placed anew and hops of anions. Only forms in which every ligand is whole and bonded to the reacting atom, and no other metal atom has moved by over 1.6 Å, were counted. Those counts include a deeper search, from new starts and with more moves of anions, for the starting surface, the surface with 3 OCH₃ on its Hf atom and 3 Cl fewer, the surface with 4 OCH₃ on its Hf atom and 4 Cl fewer and the surface without its Hf atom and 4 Cl. The prepared surface stays the start unless DFT puts another form over 0.1 eV lower. The vacancy was also searched without the limit on moves, which gained 0.1 eV at most. More starts were then made from these states' forms and their relatives' (with other ligands, or more or fewer, on this slab or a like one), and most were first relaxed and ranked with a second learned potential. Such a start led DFT to the given form of [the starting surface]. This record's counts and times leave out that ranking, and the starts that weren't kept. Molecules' shapes and spins were searched with the learned potential OrbMol-v2. DFT relaxed the lowest one or few of each, and its own lowest is given. A lower form may exist."}, "known_errors": ["This sort missed our check against the temperatures at which chlorosilanes and TiCl₄ begin to etch fluoride powders, which tests only an order. Over 17 cases, the energy of an atom's whole removal from one flat face in r²SCAN+rVV10 put 28 of 38 like pairs (74%) in the measured order, where the mark was 75% and chance gives 50%. Those cases rest on seven slabs, and no other ligand or sort of surface was tested.", "A search with twice the effort and another seed led DFT to a form of one of the changed surfaces over 0.1 eV lower in 11 of 46 repeated cases (by up to 1.33 eV). Those repeats were made without any deeper search. On halides, slabs with 1.5 to 2.1 times the atoms changed 12 cases' energies by 0.076 eV on average (2.1% of their mean size), and by at most 0.22. VASP, on the same structures and where it found the same total moments, changed 26 cases' energies by 0.035 eV on average (1.3% of their mean size), and by at most 0.18. A finer k-mesh changed 24 cases' energies by 0.007 eV on average (0.2% of their mean size), and by at most 0.08.", "With two or more ligands on the atom, one search alone can miss a far lower form. ", "Molecules and crystals passed our check of the changes between like cases, against measured or tabulated enthalpies, which include the vibrations that these energies lack. r²SCAN+rVV10's mean errors, with their shares of the enthalpies' mean size, were 0.17 eV (5%) for 19 sublimations of halides, 0.10 eV (9%) for 13 gaseous dimers and adducts, 0.31 eV (33%) for 9 gas reactions that each exchange two to four F for Cl (half of it from InF₃ alone) and 0.33 eV (35%) for 4 reactions that form gaseous acetylacetonates. In the first two groups its values mostly lie above the enthalpies. On r²SCAN+rVV10's structures the four shares were 4, 8, 50 and 52% in HSE06-D3(BJ); 11, 10, 39 and 46% in rev-vdW-DF2; 43, 42, 41 and 53% in RPBE; 4, 5, 35 and 24% in ωB97M-V.", "Energies are electronic ones, extrapolated to no smearing, with no zero-point, thermal or entropy terms and no spin–orbit coupling. They hold for this slab and coverage, and the slab's size wasn't varied for this case.", "These are differences between minima. No barrier was calculated, nor any decomposition of the ligands, and each gas is the one written molecule, though some would condense or form larger ones."], "doubts": ["Its Cl are crowded, as close as about 3 Å, so taking one off also releases strain."], "values": [{"quantity": "energy to take up the last ligand from its acid", "definition": "[the surface with 3 OCH₃ on its Hf atom and 3 Cl fewer] + CH₃OH → [the surface with 4 OCH₃ on its Hf atom and 4 Cl fewer] + HCl", "eV": {"r²SCAN+rVV10": 0.0, "HSE06-D3(BJ)": 0.1, "rev-vdW-DF2": -0.03, "RPBE": 0.1, "ωB97M-V": 0.02}, "agreement": "The 4 methods with dispersion lie on both sides of zero, and span 0.13 eV."}, {"quantity": "energy for the atom to leave with its ligands", "definition": "[the surface with 4 OCH₃ on its Hf atom and 4 Cl fewer] → [the surface without its Hf atom and 4 Cl] + Hf(OCH₃)₄", "eV": {"r²SCAN+rVV10": 3.84, "HSE06-D3(BJ)": 3.72, "rev-vdW-DF2": 3.19, "ωB97M-V": 3.93}}, {"quantity": "energy for the atom to leave as its plain halide", "definition": "[the starting surface] → [the surface without its Hf atom and 4 Cl] + HfCl₄", "eV": {"r²SCAN+rVV10": 2.27, "HSE06-D3(BJ)": 2.53, "rev-vdW-DF2": 1.85, "RPBE": 0.02, "ωB97M-V": 2.51}, "agreement": "The 4 methods with dispersion agree on the sign, and span 0.68 eV, or 30% of r²SCAN+rVV10's value."}, {"quantity": "energy of the whole removal from this site", "definition": "[the starting surface] + 4 CH₃OH → [the surface without its Hf atom and 4 Cl] + Hf(OCH₃)₄ + 4 HCl", "eV": {"r²SCAN+rVV10": 3.39, "HSE06-D3(BJ)": 3.73, "rev-vdW-DF2": 2.79, "RPBE": 1.22, "ωB97M-V": 3.54}, "agreement": "The 4 methods with dispersion agree on the sign, and span 0.94 eV, or 28% of r²SCAN+rVV10's value. RPBE, without dispersion, has the same sign as r²SCAN+rVV10."}], "notes": ["With 3 OCH₃, 1 of the surface's own O has changed site. That state's energy includes this, on which the methods can differ much.", "With 3 OCH₃, the Hf atom has moved 4.2 Å from its place in the rebuilt surface.", "In the search for the surface with 4 OCH₃ on its Hf atom and 4 Cl fewer, the learned potential met a form 0.28 eV below its own lowest, in which a ligand was no longer bonded to the reacting atom, and which DFT didn't calculate. That form was passed over, so the state may be metastable.", "With 4 OCH₃, 1 of the surface's own O has changed site. That state's energy includes this, on which the methods can differ much.", "With 4 OCH₃, the Hf atom has moved 4.1 Å from its place in the rebuilt surface.", "Around the vacancy, 1 of the surface's own O has changed site. That state's energy includes this, on which the methods can differ much."], "states": {"about": "All of these are r²SCAN+rVV10's, unless a key names another method. An atom's number is its place in the cell, and a bonded neighbour is any atom within about 1.3 times the sum of the covalent radii. A slab's gap and edges are those of the whole thin slab at its k-points, surface states and underside included, so they aren't the material's own. Where a molecule has no bound empty level, its LUMO is a state of its box. The dipole is the whole cell's, and is positive where its positive end is on top. Numbers differ from state to state. Positions are those of the reacting atom, its ligands and their bonded neighbours, or of the atoms around a vacancy, with the vacuum along +z.", "each": [{"state": "the starting surface", "formula": "Hf₃₆O₆₀Cl₂₄", "other_starts_relaxed_by_dft_lie_higher_by_eV": [0.72, 0.72, 0.75, 0.76], "bonded_neighbours_Å": {"Hf107": "O104 2.06, Cl109 2.29, Cl110 2.34, Cl120 2.50, Cl114 2.52, Cl116 2.86"}, "bonds_that_tie_it_to_the_surface_Å": {"Hf107": [2.06, 2.5, 2.52, 2.86]}, "bader_charges_e": {"Hf107": 2.5}, "gap_eV": {"r²SCAN+rVV10": 3.55, "HSE06-D3(BJ)": 4.51}, "band_edges_from_the_vacuum_eV": {"r²SCAN+rVV10": {"highest_filled": -7.9, "lowest_empty": -4.36}, "HSE06-D3(BJ)": {"highest_filled": -8.5, "lowest_empty": -4.0}}, "dipole_e_Å": -0.1, "positions_Å": "O104 6.71 9.08 15.71; Hf107 6.29 8.54 17.65; Cl109 7.94 8.76 19.23; Cl110 4.61 7.65 19.00; Cl114 7.03 6.25 16.92; Cl116 3.93 8.69 16.04; Cl120 5.54 10.93 17.63"}, {"state": "the surface with 3 OCH₃ on its Hf atom and 3 Cl fewer", "formula": "Hf₃₆C₃H₉O₆₃Cl₂₁", "other_starts_relaxed_by_dft_lie_higher_by_eV": [0.14, 0.14, 0.2, 0.2, 0.58, 0.72], "bonded_neighbours_Å": {"Hf107": "O123 2.04, O118 2.08, O128 2.18, O105 2.21, Cl109 2.38, Cl111 2.39"}, "bonds_that_tie_it_to_the_surface_Å": {"Hf107": [2.21]}, "ligands'_bonds_to_metal_atoms_Å": ["OCH₃: O118–Hf89 2.16, O118–Hf107 2.08", "OCH₃: O123–Hf102 2.20, O123–Hf107 2.04", "OCH₃: O128–Hf107 2.18, O128–Hf108 2.13"], "rise_from_its_starting_place_Å": 0.1, "bader_charges_e": {"Hf107": 2.6, "O118": -1.25, "O123": -1.24, "O128": -1.25, "sum over the ligands": -1.95}, "gap_eV": {"r²SCAN+rVV10": 3.58, "HSE06-D3(BJ)": 4.54}, "dipole_e_Å": 0.35}, {"state": "the surface with 4 OCH₃ on its Hf atom and 4 Cl fewer", "formula": "Hf₃₆C₄H₁₂O₆₄Cl₂₀", "other_starts_relaxed_by_dft_lie_higher_by_eV": [0.42, 0.42, 0.55, 0.58, 0.91, 0.98], "bonded_neighbours_Å": {"Hf107": "O127 1.91, O132 2.07, O117 2.09, O105 2.22, O122 2.22, Cl109 2.40"}, "bonds_that_tie_it_to_the_surface_Å": {"Hf107": [2.22]}, "ligands'_bonds_to_metal_atoms_Å": ["OCH₃: O117–Hf89 2.13, O117–Hf107 2.09", "OCH₃: O122–Hf107 2.22, O122–Hf108 2.12", "OCH₃: O127–Hf107 1.91", "OCH₃: O132–Hf102 2.18, O132–Hf107 2.07"], "rise_from_its_starting_place_Å": 0.07, "bader_charges_e": {"Hf107": 2.63, "O117": -1.25, "O122": -1.25, "O127": -1.22, "O132": -1.25, "sum over the ligands": -2.58}, "gap_eV": {"r²SCAN+rVV10": 3.6, "HSE06-D3(BJ)": 4.59}, "band_edges_from_the_vacuum_eV": {"r²SCAN+rVV10": {"highest_filled": -7.03, "lowest_empty": -3.43}, "HSE06-D3(BJ)": {"highest_filled": -7.66, "lowest_empty": -3.07}}, "dipole_e_Å": 0.59, "positions_Å": "Hf89 7.79 5.36 14.58; Hf102 10.86 6.93 14.96; O105 9.58 5.36 15.55; Hf107 9.24 5.71 17.72; Hf108 10.58 3.49 15.28; Cl109 9.23 5.01 20.01; O117 7.43 5.61 16.67; C118 6.30 5.69 17.54; H119 5.61 6.44 17.18; H120 5.83 4.71 17.60; H121 6.64 5.98 18.54; O122 10.00 3.66 17.31; C123 10.13 2.61 18.27; H124 9.24 2.59 18.90; H125 10.21 1.65 17.76; H126 11.01 2.78 18.89; O127 8.69 7.43 18.35; C128 8.31 8.31 19.37; H129 9.06 9.10 19.50; H130 7.36 8.79 19.12; H131 8.21 7.76 20.31; O132 10.98 6.64 17.11; C133 11.69 7.40 18.09; H134 11.28 8.40 18.16; H135 11.61 6.91 19.07; H136 12.74 7.46 17.80"}, {"state": "CH₃OH", "formula": "CH₄O", "bonded_neighbours_Å": {"H1": "O2 0.96"}, "bader_charges_e": {"H1": 0.56, "O2": -1.11}}, {"state": "HCl", "formula": "HCl", "bonded_neighbours_Å": {"H1": "Cl2 1.28"}, "bader_charges_e": {"H1": 0.29, "Cl2": -0.29}}, {"state": "the surface without its Hf atom and 4 Cl", "formula": "Hf₃₅O₆₀Cl₂₀", "other_starts_relaxed_by_dft_lie_higher_by_eV": [0.0, 0.34, 0.34, 0.5], "bonded_neighbours_Å": {"Cl115": "Hf94 2.48, Hf101 2.60", "O104": "Hf88 1.93, Hf101 1.98", "Hf101": "O104 1.98, O98 1.98, O77 2.00, O93 2.15, O87 2.29, Cl115 2.60", "Hf94": "O99 2.06, O85 2.11, O82 2.12, O93 2.16, O73 2.22, Cl115 2.48, Cl111 2.68", "Cl108": "Hf59 2.53, Hf89 2.55", "Cl109": "Hf95 2.54, Hf100 2.62", "Hf89": "O105 2.04, O80 2.05, O85 2.20, O83 2.25, O71 2.34, Cl114 2.38, Cl108 2.55", "Hf88": "O104 1.93, O84 2.08, O92 2.14, O79 2.20, O72 2.24, O87 2.26, Cl113 2.69"}, "gap_eV": {"r²SCAN+rVV10": 3.48, "HSE06-D3(BJ)": 4.45}, "dipole_e_Å": 0.34, "positions_Å": "Hf88 2.24 9.04 14.48; Hf89 7.80 5.41 14.71; Hf94 8.46 9.37 14.71; Hf101 5.12 10.62 14.81; O104 3.85 9.27 15.52; Cl108 5.81 6.82 13.96; Cl109 3.71 5.14 16.27; Cl115 6.57 9.03 16.29"}, {"state": "Hf(OCH₃)₄", "formula": "HfC₄H₁₂O₄", "bonded_neighbours_Å": {"Hf1": "O17 1.92, O12 1.92, O7 1.92, O2 1.92"}, "bader_charges_e": {"Hf1": 2.65, "O2": -1.27, "O7": -1.27, "O12": -1.27, "O17": -1.27}, "homo_lumo_gap_eV": {"r²SCAN+rVV10": 6.07, "HSE06-D3(BJ)": 6.58}, "positions_Å": "Hf1 8.80 9.54 8.82; O2 7.81 7.98 8.30; C3 7.09 6.85 7.92; H4 6.53 6.44 8.77; H5 6.38 7.09 7.12; H6 7.77 6.07 7.55; O7 10.66 9.26 8.47; C8 12.02 9.06 8.22; H9 12.61 9.24 9.12; H10 12.20 8.03 7.89; H11 12.37 9.74 7.44; O12 8.18 11.05 7.82; C13 7.74 12.15 7.10; H14 8.55 12.58 6.51; H15 6.93 11.87 6.42; H16 7.36 12.93 7.78; O17 8.54 9.86 10.69; C18 8.35 10.10 12.05; H19 9.30 10.14 12.58; H20 7.83 11.05 12.20; H21 7.74 9.30 12.50"}, {"state": "HfCl₄", "formula": "HfCl₄", "bonded_neighbours_Å": {"Hf1": "Cl5 2.30, Cl4 2.30, Cl2 2.30, Cl3 2.30"}, "bader_charges_e": {"Hf1": 2.39, "Cl5": -0.6}}]}, "run_times": ["r²SCAN+rVV10 relaxation in our DFT code, with the learned potential PET-MAD choosing the steps, 31 runs (115 to 136 atoms): 49 to 277 s each on 16 vCPUs (AMD EPYC, AMD EPYC 9755, Intel Xeon).", "r²SCAN+rVV10 single point in our DFT code, with a search for lower electronic states, 31 runs (115 to 136 atoms): 109 to 670 s each on 16 vCPUs (AMD EPYC, AMD EPYC 9755, Intel Xeon).", "search for low forms with the learned potential PET-MAD and D3(BJ), 10 runs (115 to 136 atoms): 1,548 to 4,331 s each on 16 vCPUs (AMD EPYC, Intel Xeon).", "search for low forms with the learned potential PET-MAD and D3(BJ), 3 runs (115 to 120 atoms): 1,703 to 2,134 s each on 32 vCPUs (AMD EPYC, Intel Xeon).", "rev-vdW-DF2 single point in our DFT code, with a search for lower electronic states, 5 runs (115 to 136 atoms): 59 to 301 s each on 16 vCPUs (AMD EPYC, AMD EPYC 9755, Intel Xeon).", "RPBE single point in our DFT code, with a search for lower electronic states, 5 runs (115 to 136 atoms): 42 to 152 s each on 16 vCPUs (AMD EPYC, AMD EPYC 9755, Intel Xeon).", "HSE06-D3(BJ) single point in our DFT code, with a search for lower electronic states, 2 runs (120 to 136 atoms): 22 to 26 s each on one H100.", "ωB97M-V single point in our DFT code, with a search for lower electronic states, 3 runs (120 to 136 atoms): 77 to 87 s each on one H100.", "HSE06-D3(BJ) single point in our DFT code, with a search for lower electronic states, 2 runs (115 to 132 atoms): 547 to 927 s each on 16 vCPUs (AMD EPYC, Intel Xeon).", "a run of our DFT code that needed more memory (132 atoms): 2,301 s on 16 vCPUs (AMD EPYC).", "search for a molecule's low forms with the learned potential OrbMol-v2, 4 runs (2 to 21 atoms): 9 to 42 s each on 8 vCPUs (AMD EPYC, Intel Xeon).", "r²SCAN+rVV10 relaxation of a molecule in our DFT code, with the learned potential OrbMol-v2 choosing the steps, 4 runs (2 to 21 atoms): 13 to 70 s each on 16 vCPUs (AMD EPYC).", "r²SCAN+rVV10 single point of a molecule in our DFT code, with a search for lower electronic states, 3 runs (2 to 6 atoms): 37 to 41 s each on 8 vCPUs (AMD EPYC).", "rev-vdW-DF2 single point of a molecule in our DFT code, with a search for lower electronic states, 3 runs (2 to 6 atoms): 20 to 23 s each on 8 vCPUs (AMD EPYC).", "RPBE single point of a molecule in our DFT code, with a search for lower electronic states, 3 runs (2 to 6 atoms): 9 to 15 s each on 8 vCPUs (AMD EPYC).", "HSE06-D3(BJ) single point of a molecule in our DFT code, with a search for lower electronic states, 2 runs (2 to 6 atoms): 17 to 24 s each on 8 vCPUs (AMD EPYC).", "ωB97M-V single point of a molecule in our DFT code, with a search for lower electronic states, 2 runs (2 to 6 atoms): 60 to 80 s each on 8 vCPUs (AMD EPYC).", "HSE06-D3(BJ) single point in our DFT code, with a search for lower electronic states (115 atoms): 23 s on one H200.", "ωB97M-V single point in our DFT code, with a search for lower electronic states (115 atoms): 60 s on one H200.", "r²SCAN+rVV10 single point of a molecule in our DFT code, with a search for lower electronic states (21 atoms): 75 s on 16 vCPUs (AMD EPYC).", "rev-vdW-DF2 single point of a molecule in our DFT code, with a search for lower electronic states (21 atoms): 28 s on 16 vCPUs (AMD EPYC).", "RPBE single point of a molecule in our DFT code, with a search for lower electronic states (21 atoms): 20 s on 16 vCPUs (AMD EPYC).", "HSE06-D3(BJ) single point of a molecule in our DFT code, with a search for lower electronic states (21 atoms): 10 s on one H200.", "ωB97M-V single point of a molecule in our DFT code, with a search for lower electronic states, 2 runs (5 to 21 atoms): 16 to 30 s each on one H200.", "HSE06-D3(BJ) single point of a molecule in our DFT code, with a search for lower electronic states (5 atoms): 12 s on one H100.", "ωB97M-V single point in our DFT code, with a search for lower electronic states (115 atoms): 2,744 s on 16 vCPUs (AMD EPYC)."]}